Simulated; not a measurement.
{"conductor": "Mo (bcc)", "grain_boundary": "asymmetric 48.9° boundary (1 -4 0)/(-10 -2 7) (Σ51)", "guest": "O", "series": ["One O atom in each repeat of the asymmetric 48.9° boundary (1 -4 0)/(-10 -2 7) (Σ51) of Mo (bcc)"], "method_of_the_energies": "Plane-wave PAW DFT in our DFT code, at 0 K, without vibrations or spin–orbit coupling. The periodic cell has 257 atoms, and two boundaries about 17 Å apart, which an inversion makes alike. r²SCAN relaxed its atoms (to 0.015 eV/Å, on a coarser mesh, and without the program's test for saddles) and its third vector. The energies are single points on a mesh of 16 k-points in the whole zone, in a single layer along the normal, with a Gaussian smearing of 0.15 eV extrapolated to none, and with the search for lower electronic states on. Those in PBEsol and RPBE are on r²SCAN's structures, scaled evenly to each method's own bulk volume. The plane waves fade out smoothly around 540 eV in r²SCAN, 510 eV in PBEsol and 510 eV in RPBE. The segregation energy is the cost of moving the guest to the boundary from the perfect crystal, so a negative one favours the boundary. In the perfect crystal the guest has the lowest of 3 forms that r²SCAN relaxed, in holes that a learned potential proposed or in an atom's place. That cell is fixed, and has 144 sites and 64 k-points. Any of the host's atoms that are gained or lost count at the bulk's energy. The clean boundary has the same cutoffs and k-points.", "method_of_the_resistance": "Landauer transmission at zero bias between two semi-infinite perfect crystals, from plane-wave PAW DFT in our DFT code, in r²SCAN, PBEsol and LAK (the meta-GGA of Lebeda, Aschebrock and Kümmel), all on one structure. The junction's potential comes from a slab of 364 atoms, with about 15 Å or more of each crystal, k-points that span 38 Å or more, a Gaussian smearing of 0.1 eV and no search for lower electronic states. Each crystal's potential comes from a bulk run of its own. The plane waves fade out smoothly around 540 eV in r²SCAN, 510 eV in PBEsol and 570 eV in LAK. The conductance per area, G, is averaged over the electrons' energies at 300 K, with the atoms at rest, and is summed over 42 inequivalent k-points in r²SCAN, on a fixed mesh of 10×8. With G₁ and G₂ the perfect crystals' ballistic conductances, the specific resistance is 1/G − (1/G₁ + 1/G₂)/2, a formula that takes the arriving electrons' directions to be randomised. 1 fΩ m² is 10⁻¹⁵ Ω m². The junction is one boundary of the periodic cell, cut midway to the next on each side, and not relaxed again. The program's second, refined self-consistent run was left out.", "structure_found_by": "The clean boundary is the lowest that r²SCAN relaxed after a search on learned potentials. The learned potential PET-MAD relaxed one O atom in each of 209 of the boundary's holes, which gave 121 unlike sites that lie within 4 Å of its plane and beside a disturbed atom. This series takes that potential's three lowest, and others spread evenly over its ranks. This one was number 23 from the lowest, and r²SCAN relaxed it, with no annealing. The guests repeat with the cell.", "tests": "For three lone O and C atoms at such boundaries in Ru and Cu, finer meshes at the boundary changed the segregation energy by at most 0.025 eV (2.5%). A finer sum over k-points, with 15 Å of each crystal in place of 11, changed the added resistance by at most 3% of itself. Thicker grains weren't tested with a guest. Without one, grains about 1.7 times as thick changed the resistance by 7% in MoSi2, by 4% in Cu and by under 2% in seven other conductors. On 15 ordered grain boundaries in 11 conductors, 25 Å of each crystal in the slab changed the resistance by at most 0.5%. As a second code, SIESTA with TBtrans repeated 21 of our smaller general boundaries and faults in PBEsol, on the same structures and by the same formula. Of those, 9 had guests, and all were drawn at random. Our DFT code's whole resistance differed from SIESTA's by a median 0.9%, and by at most 19%.", "lab_check": "We found no usable measurement of what a known amount of an impurity adds to a boundary's resistance. On elemental metals' clean boundaries this method missed its lab check, as in earlier studies, since real polycrystals resisted up to several times as much. These energies haven't been compared with measurements.", "geometry": {"chosen": "At random, from the boundaries with unlike planes on the two sides that fit a small periodic cell, are turned by over 15° and lie over 10° from a symmetric one, leaving out those near Σ3 to Σ11. It stands for a general boundary, but isn't a draw from a real film's.", "lower grain": {"plane": "(1 -4 0)", "along_x": "[0 0 -1]"}, "upper grain": {"plane": "(-10 -2 7)", "along_x": "[-1 -2 -2]"}, "disorientation_deg": 48.9, "that_smallest_equivalent_rotation's_axis_from_the_boundary's_normal_deg": 46, "sigma": 51, "largest_strain_of_either_grain_in_the_plane_percent": 0.0, "r²SCAN_lattice_constants_A": [3.151, 3.151, 3.151]}, "guests_per_nm2": 0.81, "segregation_energy_eV": {"r²SCAN": -2.2, "PBEsol": -2.18, "RPBE": -2.1}, "resistance": {"r²SCAN": {"specific_resistance_fOhm_m2": 1.04, "conductance_per_fOhm_m2": 0.5359, "perfect_crystal's_ballistic_conductance_per_fOhm_m2": {"lower grain": 1.24, "upper grain": 1.18}, "percent_of_channels_reflected": {"lower grain": 56.9, "upper grain": 54.7}, "percent_that_must_reflect_for_want_of_a_channel_at_the_same_wavevector_of_this_cell": {"lower grain": 9.0, "upper grain": 4.0}, "change_in_the_resistance_on_every_other_k_point_percent": 0.9}, "PBEsol": {"specific_resistance_fOhm_m2": 0.999, "conductance_per_fOhm_m2": 0.5563, "perfect_crystal's_ballistic_conductance_per_fOhm_m2": {"lower grain": 1.28, "upper grain": 1.22}, "percent_of_channels_reflected": {"lower grain": 56.7, "upper grain": 54.5}, "percent_that_must_reflect_for_want_of_a_channel_at_the_same_wavevector_of_this_cell": {"lower grain": 9.0, "upper grain": 4.0}, "change_in_the_resistance_on_every_other_k_point_percent": 1.1}, "LAK": {"specific_resistance_fOhm_m2": 1.1, "conductance_per_fOhm_m2": 0.5122, "perfect_crystal's_ballistic_conductance_per_fOhm_m2": {"lower grain": 1.2, "upper grain": 1.14}, "percent_of_channels_reflected": {"lower grain": 57.2, "upper grain": 55.1}, "percent_that_must_reflect_for_want_of_a_channel_at_the_same_wavevector_of_this_cell": {"lower grain": 9.0, "upper grain": 4.0}, "change_in_the_resistance_on_every_other_k_point_percent": 1.0}}, "its_range_across_methods_as_percent_of_their_mean": 9.3, "resistivity_that_one_such_boundary_across_a_line_every_10_nm_would_add_uOhm_cm": {"r²SCAN": 10.4, "PBEsol": 9.99, "LAK": 11.0}, "the_clean_boundary": {"r²SCAN_energy_J_m2": 2.24, "specific_resistance_fOhm_m2": {"r²SCAN": 1.02, "PBEsol": 0.982, "LAK": 1.07}}, "added_resistance": {"fOhm_m2": {"r²SCAN": 0.023, "PBEsol": 0.018, "LAK": 0.03}, "as_percent_of_the_clean": {"r²SCAN": 2.2, "PBEsol": 1.8, "LAK": 2.8}, "agreement": "Every method has the resistance rise.", "fOhm_m2_on_every_other_k_point": {"r²SCAN": 0.026, "PBEsol": 0.017, "LAK": 0.035}}, "the_boundary": {"about": "In r²SCAN, against the perfect crystal with as many atoms. An atom is disturbed if its dozen or so nearest neighbours lie, as a root mean square, over 0.27 Å from their places on either side. Those counts, the distances and the holes are of the host's atoms alone. A guest's neighbours reach to 1.25 times its shortest bond to another element, allowing for the atoms' sizes.", "guests": [{"height_over_the_boundary's_plane_A": 0.0, "neighbours_A": [["Mo", 2.0], ["Mo", 2.03], ["Mo", 2.06], ["Mo", 2.15], ["Mo", 2.26]], "Voronoi_volume_A3": 11.7, "Bader_charge_e": -1.24}], "the_guest_in_the_bulk": {"sort": "an added atom", "neighbours_A": [["Mo", 1.94], ["Mo", 1.94], ["Mo", 2.12], ["Mo", 2.2], ["Mo", 2.28], ["Mo", 2.42]], "Voronoi_volume_A3": 9.8, "Bader_charge_e": -1.28}, "farthest_that_a_host_atom_moved_A": 0.46, "with_the_guests": {"repeat's_area_A2": 122.8, "excess_volume_A3_per_A2": 0.32, "disturbed_atoms_per_nm2": 33.4, "thickness_of_their_layer_A": 6.3, "change_in_pairs_within_3.8_A_per_nm2": {"Mo–Mo": -11.4}, "shortest_distances_A": {"Mo–Mo": {"here": 2.46, "in_the_bulk": 2.73}}, "roomiest_hole's_distance_to_its_atoms_A": {"here": 2.33, "in_the_bulk": 1.76}}, "clean": {"repeat's_area_A2": 122.8, "excess_volume_A3_per_A2": 0.25, "disturbed_atoms_per_nm2": 34.2, "thickness_of_their_layer_A": 6.2, "change_in_pairs_within_3.8_A_per_nm2": {"Mo–Mo": -9.0}, "shortest_distances_A": {"Mo–Mo": {"here": 2.43, "in_the_bulk": 2.73}}, "roomiest_hole's_distance_to_its_atoms_A": {"here": 2.2, "in_the_bulk": 1.76}}}, "structure": {"repeat_in_the_plane_A": [[9.4523, 0.0, 0.0], [0.0, 12.991, 0.0]], "lower_crystal": {"fills_the_heights_below_A": 0.0, "vectors_A": [[-3.1508, 0.0, 0.0], [0.0, -12.991, 0.0], [1.5754, -4.9671, 0.3821]], "atoms_A": [["Mo", 5.514, 8.979, -0.191]]}, "atoms_between_A": [["Mo", 3.94, 4.017, 0.181], ["Mo", 7.09, 4.017, 0.192], ["Mo", 0.785, 4.012, 0.194], ["Mo", 2.36, 12.035, 0.567], ["Mo", 8.664, 12.036, 0.571], ["Mo", 5.514, 12.033, 0.579], ["Mo", 0.79, 7.07, 0.946], ["Mo", 3.942, 7.069, 0.953], ["Mo", 7.093, 7.063, 0.975], ["Mo", 2.361, 2.107, 1.32], ["Mo", 5.514, 2.103, 1.343], ["Mo", 8.661, 2.101, 1.354], ["Mo", 0.785, 10.124, 1.707], ["Mo", 3.937, 10.122, 1.708], ["Mo", 7.087, 10.118, 1.734], ["Mo", 2.366, 5.166, 2.08], ["Mo", 5.521, 5.158, 2.115], ["Mo", 8.664, 5.156, 2.126], ["Mo", 3.933, 0.187, 2.473], ["Mo", 0.772, 0.191, 2.483], ["Mo", 7.083, 0.19, 2.491], ["Mo", 8.671, 8.212, 2.866], ["Mo", 2.372, 8.218, 2.872], ["Mo", 5.524, 8.205, 2.893], ["Mo", 3.94, 3.258, 3.225], ["Mo", 7.09, 3.254, 3.256], ["Mo", 0.774, 3.254, 3.257], ["Mo", 8.651, 11.278, 3.611], ["Mo", 2.35, 11.278, 3.615], ["Mo", 5.505, 11.266, 3.639], ["Mo", 0.787, 6.319, 3.996], ["Mo", 3.965, 6.307, 4.016], ["Mo", 7.103, 6.296, 4.073], ["Mo", 2.333, 1.357, 4.337], ["Mo", 5.512, 1.329, 4.383], ["Mo", 8.65, 1.325, 4.435], ["Mo", 0.794, 9.382, 4.738], ["Mo", 3.935, 9.372, 4.757], ["Mo", 7.073, 9.351, 4.785], ["Mo", 2.374, 4.419, 5.056], ["Mo", 5.536, 4.419, 5.181], ["Mo", 8.658, 4.412, 5.212], ["Mo", 3.926, 12.396, 5.496], ["Mo", 0.763, 12.433, 5.53], ["Mo", 7.052, 12.436, 5.563], ["Mo", 2.429, 7.453, 5.898], ["Mo", 8.671, 7.464, 5.931], ["Mo", 5.579, 7.401, 6.009], ["Mo", 3.979, 2.482, 6.179], ["Mo", 7.062, 2.439, 6.256], ["Mo", 0.666, 2.511, 6.341], ["Mo", 8.602, 10.514, 6.558], ["Mo", 5.403, 10.48, 6.684], ["Mo", 2.311, 10.603, 6.722], ["Mo", 0.868, 5.649, 6.972], ["Mo", 4.007, 5.601, 7.113], ["Mo", 2.361, 0.68, 7.242], ["Mo", 7.191, 5.501, 7.286], ["Mo", 5.456, 0.552, 7.536], ["Mo", 0.909, 8.622, 7.651], ["Mo", 8.734, 0.432, 7.664], ["Mo", 3.973, 8.568, 7.742], ["Mo", 2.45, 3.637, 7.834], ["Mo", 7.072, 8.607, 7.902], ["Mo", 5.434, 3.557, 8.148], ["Mo", 6.853, 11.526, 8.444], ["O", 3.678, 0.12, 8.675], ["Mo", 7.926, 2.688, 8.73], ["Mo", 8.95, 7.131, 9.005], ["Mo", 9.203, 10.534, 9.1], ["Mo", 0.334, 4.65, 9.276], ["Mo", 1.033, 2.064, 9.392], ["Mo", 1.676, 12.389, 9.44], ["Mo", 2.657, 7.031, 9.48], ["Mo", 2.304, 9.804, 9.637], ["Mo", 3.832, 1.836, 9.806], ["Mo", 5.417, 6.736, 9.951], ["Mo", 3.287, 4.504, 9.975], ["Mo", 4.966, 9.408, 10.043], ["Mo", 4.457, 11.998, 10.148], ["Mo", 6.455, 1.341, 10.436], ["Mo", 5.944, 4.078, 10.547], ["Mo", 7.515, 9.026, 10.76], ["Mo", 7.038, 11.666, 10.912], ["Mo", 7.899, 6.22, 11.045], ["Mo", 9.048, 0.898, 11.171], ["Mo", 8.504, 3.579, 11.19], ["Mo", 0.646, 8.569, 11.394], ["Mo", 0.196, 11.279, 11.467], ["Mo", 1.143, 5.942, 11.557], ["Mo", 1.703, 3.234, 11.75], ["Mo", 2.251, 0.593, 11.855], ["Mo", 2.824, 10.888, 11.971], ["Mo", 3.322, 8.188, 12.007], ["Mo", 3.812, 5.6, 12.198], ["Mo", 4.342, 2.858, 12.343], ["Mo", 4.861, 0.212, 12.437], ["Mo", 5.413, 10.463, 12.626], ["Mo", 5.898, 7.84, 12.65], ["Mo", 6.414, 5.165, 12.89], ["Mo", 6.947, 2.456, 12.998], ["Mo", 7.493, 12.811, 13.161], ["Mo", 8.036, 10.079, 13.288], ["Mo", 8.537, 7.454, 13.356], ["Mo", 9.064, 4.76, 13.527], ["Mo", 0.145, 2.083, 13.639], ["Mo", 0.683, 12.412, 13.781], ["Mo", 1.217, 9.705, 13.875], ["Mo", 1.709, 7.065, 13.981], ["Mo", 2.238, 4.399, 14.123], ["Mo", 2.769, 1.717, 14.266], ["Mo", 3.309, 12.026, 14.381], ["Mo", 3.82, 9.342, 14.498], ["Mo", 4.334, 6.691, 14.624], ["Mo", 4.859, 4.017, 14.769], ["Mo", 5.383, 1.343, 14.906], ["Mo", 5.916, 11.651, 15.019], ["Mo", 6.442, 8.963, 15.149], ["Mo", 6.967, 6.31, 15.27], ["Mo", 7.493, 3.629, 15.416], ["Mo", 8.022, 0.956, 15.547], ["Mo", 8.55, 11.257, 15.663], ["Mo", 9.084, 8.588, 15.798], ["Mo", 0.147, 5.921, 15.916], ["Mo", 0.67, 3.249, 16.061], ["Mo", 1.201, 0.573, 16.18], ["Mo", 1.72, 10.881, 16.302], ["Mo", 2.249, 8.201, 16.426], ["Mo", 2.768, 5.536, 16.554]], "upper_crystal": {"fills_the_heights_above_A": 16.618, "vectors_A": [[9.4523, 0.0, 0.0], [0.0, 12.991, 0.0], [0.5251, -2.6746, 0.1274]], "atoms_A": [["Mo", 2.768, 5.536, 16.554]]}}, "run_times": ["relaxations of the guest in the boundary's holes, on the learned potential PET-MAD (257 atoms): 922 s on 32 vCPUs (AMD EPYC).", "r²SCAN relaxation of the boundary with its guest, in our DFT code (257 atoms): 18 s on one H200.", "r²SCAN single points of the grains' perfect crystals, in our DFT code, 2 runs (1 atoms): 8 to 14 s each on one H200.", "r²SCAN relaxation of the clean boundary, in our DFT code (255 atoms): 17 s on one H200.", "relaxations of the guest in the perfect crystal's holes, on the learned potential PET-MAD (145 atoms): 72 s on 32 vCPUs (AMD EPYC).", "r²SCAN relaxation of the guest in the perfect crystal, in our DFT code, 3 runs (144 to 145 atoms): 22 to 33 s each on one H200.", "r²SCAN single point of the perfect supercell, in our DFT code, 2 runs (144 atoms): 8 to 79 s each on one H200.", "r²SCAN single point of the guest in the perfect crystal, in our DFT code (145 atoms): 90 s on one H200.", "PBEsol relaxation of the bulk, in our DFT code (1 atoms): 7 s on 16 vCPUs (AMD EPYC).", "PBEsol single point of the guest in the perfect crystal, in our DFT code (145 atoms): 57 s on one H200.", "PBEsol single point of the perfect supercell, in our DFT code (144 atoms): 38 s on one H200.", "RPBE relaxation of the bulk, in our DFT code (1 atoms): 9 s on 16 vCPUs (AMD EPYC).", "RPBE single point of the guest in the perfect crystal, in our DFT code (145 atoms): 58 s on one H200.", "RPBE single point of the perfect supercell, in our DFT code (144 atoms): 38 s on one H200.", "r²SCAN single point of the bicrystal with its guests, in our DFT code (257 atoms): 139 s on one H200.", "PBEsol single point of the bicrystal with its guests, in our DFT code (257 atoms): 85 s on one H200.", "PBEsol single points of the grains' perfect crystals, in our DFT code (1 atoms): 10 s on one H200.", "RPBE single point of the bicrystal with its guests, in our DFT code (257 atoms): 75 s on one H200.", "RPBE single points of the grains' perfect crystals, in our DFT code (1 atoms): 11 s on one H200.", "r²SCAN single point of the bicrystal, in our DFT code (255 atoms): 132 s on one H200.", "PBEsol single point of the bicrystal, in our DFT code (255 atoms): 97 s on one H200.", "RPBE single point of the bicrystal, in our DFT code (255 atoms): 71 s on one H200.", "r²SCAN transmission in our DFT code, 2 runs (363 to 364 atoms): 357 to 380 s each on one H200.", "PBEsol transmission in our DFT code, 2 runs (363 to 364 atoms): 322 to 330 s each on one H200.", "LAK transmission in our DFT code, 2 runs (363 to 364 atoms): 333 to 389 s each on one H200.", "r²SCAN relaxation of the boundary with its guests taken out again, in our DFT code (255 atoms): 22 s on one H200."]}